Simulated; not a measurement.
{"formula": "Cs2AgCuCl4", "space_group": "Fddd", "property": "spin–orbit splittings at the band edges", "method": {"name": "r²SCAN with spin–orbit coupling", "program": "dft", "known_error": "In our tests on 11 semiconductors with no atom heavier than tellurium, r²SCAN's split-off energies were typically 5% under the measured ones (in Carrier and Wei, arXiv:cond-mat/0403409), while its gaps are usually too narrow, and its spin splittings have had only one test against measurement (Sakano et al., arXiv:1205.3005)."}, "notes": ["The bands, and so the gap, were made self-consistent with spin–orbit coupling, with no atom moved.", "The crystal has an inversion, which with time reversal keeps every level twofold, so no band's spins are split.", "Coordinates of k are in the reciprocal axes of the conventional cell.", "The remaining notes are on the crystal's structure and ground state.", "r²SCAN binds monovalent Cu in halides too weakly against divalent Cu and the metal, by 0.3 to 0.5 eV for each Cu atom in our tests against measurement. So it makes the real CuCl, CuBr and CuI unstable, and halides with less Cu too stable.", "r²SCAN+rVV10 puts Cu's and Ag's filled d levels too high, so such a compound's gap is typically 1 to 2 eV too narrow, and can close."], "values": {"r²SCAN_gap_without_the_coupling_eV": 2.28, "r²SCAN_gap_with_the_coupling_eV": 2.25, "valence_top_at": "near k = (0.58, 0.08, 0.08)", "conduction_bottom_at": "Γ", "valence_spin_splitting_meV": 0, "valence_spin_splitting_coefficient_α_eV_Å": 0, "conduction_spin_splitting_meV": 0, "conduction_spin_splitting_coefficient_α_eV_Å": 0}, "structure": {"origin_choice": 2, "cell": {"a": 5.609, "b": 13.975, "c": 24.323}, "sites": [["Cs", "16g", 0.125, 0.125, 0.3007], ["Ag", "8a", 0.125, 0.125, 0.125], ["Cu", "8b", 0.125, 0.125, 0.625], ["Cl", "32h", 0.0991, 0.2679, 0.819]], "relaxed_in": "r²SCAN+rVV10", "starting_structure": "a calculated one from the Alexandria database"}, "ground_state": {"method": "r²SCAN+rVV10", "program": "dft", "energy_above_hull_meV_per_atom": 47, "magnetic_order": "none"}, "notes_on_the_results": {"notes": ["Without the coupling, neither edge is a threefold level that lies clear of the other bands, so no split-off energy is given."]}, "run_times": {"this_property": ["r²SCAN single point, 2 runs (16 atoms): 14 s (20 k-points) and 31 s (80 k-points) on 4 vCPUs (Intel Xeon).", "r²SCAN single point with band energies (16 atoms, 20 k-points, bands at 64 k-points): 23 s on 16 vCPUs (Intel Xeon).", "r²SCAN single point with band energies (16 atoms, 20 k-points, bands at 20 k-points): 26 s on 4 vCPUs (Intel Xeon).", "r²SCAN+SOC single point with band energies (16 atoms, 20 k-points, with a search for the band edges over many further k-points): 27 s on 16 vCPUs (Intel Xeon).", "Together these used 18 vCPU-minutes."]}}